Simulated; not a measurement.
{"formula": "SrB6", "space_group": "Pm-3m", "property": "phonon spectrum", "method": {"name": "harmonic phonons by finite displacements in r²SCAN", "program": "The DFT code for the forces and phonopy 4.13 for the interpolation, with our own scripts for the force constants and sums", "known_error": "In our tests on crystals that r²SCAN makes metals without moments, the entropy at 298 K was typically 2% from the measured one and at worst 13% too low (13 crystals), the highest optical frequency at Γ, without any longitudinal shift, typically 4% and at worst 14% (14), and the zone's boundary wasn't tested."}, "notes": ["The force constants are from frozen waves at 6 distinct wavevectors, on a superlattice that is at least 14 Å across.", "The electrons are smeared by 0.15 eV, which weakens any anomaly that comes from the Fermi surface.", "The sums over the modes are given whether or not the crystal survives to each temperature, and leave out anharmonicity, thermal expansion and the electrons' part.", "The k-points can move a metal's low modes far: in our tests a denser mesh raised one by half in one metal, and made a large imaginary one real in another.", "An instability that the Fermi surface causes between the calculated wavevectors could be missed, as could a weak one to a uniform strain.", "The Debye temperature is that of a Debye spectrum with the same mean frequency, and can lie far from the usual one, which rests on the sound waves.", "The dispersion's lines are in the reciprocal axes of the conventional cell, and run from Γ up to the wave that doubles the primitive cell. A point with * is interpolated, which is least sure for the lowest branches, and can make a real mode imaginary."], "caution": "Some of these results are doubtful; see the notes after them.", "values": {"has_imaginary_modes": false, "highest_frequency_cm-1": 1215, "optical_frequencies_at_gamma_cm-1": [167, 167, 167, 473, 473, 473, 629, 629, 629, 790, 790, 790, 883, 883, 883, 1091, 1091, 1215], "frequencies_at_zone_boundary_cm-1": {"X": [107, 107, 163, 241, 241, 430, 456, 456, 527, 527, 532, 628, 757, 785, 785, 844, 938, 938, 1085, 1114, 1190], "M": [112, 128, 128, 236, 319, 454, 454, 478, 478, 564, 627, 627, 759, 759, 770, 774, 895, 980, 1125, 1125, 1147], "R": [126, 126, 126, 232, 232, 232, 612, 612, 612, 632, 632, 632, 747, 747, 747, 772, 772, 971, 1138, 1138, 1138]}, "dispersion_cm-1": {"(ζ, 0, 0)": {"ζ = 0": [0, 0, 0, 167, 167, 167, 473, 473, 473, 629, 629, 629, 790, 790, 790, 883, 883, 883, 1091, 1091, 1215], "ζ = 1/8*": [46, 46, 92, 170, 170, 216, 469, 469, 485, 620, 620, 629, 784, 789, 789, 878, 891, 891, 1090, 1092, 1213], "ζ = 1/4*": [85, 85, 134, 186, 186, 319, 462, 462, 510, 590, 590, 629, 771, 787, 787, 866, 910, 910, 1089, 1098, 1207], "ζ = 3/8*": [103, 103, 156, 221, 221, 400, 457, 457, 527, 550, 550, 629, 761, 786, 786, 851, 930, 930, 1086, 1108, 1197], "ζ = 1/2": [107, 107, 163, 241, 241, 430, 456, 456, 527, 527, 532, 628, 757, 785, 785, 844, 938, 938, 1085, 1114, 1190]}, "(ζ, ζ, 0)": {"ζ = 0": [0, 0, 0, 167, 167, 167, 473, 473, 473, 629, 629, 629, 790, 790, 790, 883, 883, 883, 1091, 1091, 1215], "ζ = 1/8*": [63, 86, 104, 173, 210, 229, 466, 472, 490, 612, 613, 627, 783, 783, 788, 879, 891, 898, 1091, 1093, 1212], "ζ = 1/4": [100, 113, 137, 209, 297, 357, 450, 454, 532, 564, 594, 615, 768, 770, 784, 857, 904, 933, 1094, 1102, 1197], "ζ = 3/8*": [110, 123, 135, 274, 284, 450, 450, 457, 498, 586, 588, 608, 760, 761, 778, 807, 903, 966, 1108, 1117, 1169], "ζ = 1/2": [112, 128, 128, 236, 319, 454, 454, 478, 478, 564, 627, 627, 759, 759, 770, 774, 895, 980, 1125, 1125, 1147]}, "(ζ, ζ, ζ)": {"ζ = 0": [0, 0, 0, 167, 167, 167, 473, 473, 473, 629, 629, 629, 790, 790, 790, 883, 883, 883, 1091, 1091, 1215], "ζ = 1/8*": [91, 91, 113, 214, 214, 242, 460, 486, 486, 606, 606, 627, 782, 782, 782, 886, 886, 903, 1093, 1093, 1210], "ζ = 1/4*": [113, 113, 135, 303, 303, 396, 405, 502, 502, 585, 585, 624, 768, 768, 768, 870, 870, 942, 1104, 1104, 1185], "ζ = 3/8*": [122, 122, 127, 279, 279, 301, 541, 558, 558, 613, 613, 629, 755, 755, 756, 815, 815, 969, 1126, 1126, 1151], "ζ = 1/2": [126, 126, 126, 232, 232, 232, 612, 612, 612, 632, 632, 632, 747, 747, 747, 772, 772, 971, 1138, 1138, 1138]}}, "density_of_states": {"bin_width_cm-1": 100, "percent_of_modes": [1, 14, 6, 7, 9, 14, 7, 15, 6, 7, 3, 11, 1]}, "mean_frequency_cm-1": 614, "mean_frequency_by_element_cm-1": {"Sr": 122, "B": 696}, "debye_temperature_of_the_mean_frequency_K": 1178, "widest_gap_cm-1": 115, "branch_groups": [{"branches": 12, "range_cm-1": [0, 632], "kinetic_energy_percent": {"B": 75, "Sr": 25}}, {"branches": 6, "range_cm-1": [747, 980], "kinetic_energy_percent": {"B": 100}}, {"branches": 3, "range_cm-1": [1085, 1215], "kinetic_energy_percent": {"B": 100}}], "zero_point_energy_meV_per_atom": 114.2, "vibrational_free_energy_meV_per_atom": {"50 K": 114, "100 K": 113, "200 K": 109, "298 K": 100, "600 K": 46, "1000 K": -74}, "vibrational_entropy_J_per_K_mol_atoms": {"50 K": 0.6, "100 K": 2.4, "200 K": 6.7, "298 K": 11.1, "600 K": 23.0, "1000 K": 34.1}, "isochoric_heat_capacity_J_per_K_mol_atoms": {"50 K": 1.6, "100 K": 4.0, "200 K": 8.9, "298 K": 13.2, "600 K": 20.3, "1000 K": 23.0}, "isochoric_specific_heat_at_298_K_J_per_g_K": 0.608, "mean_on_site_force_constant_N_per_m": {"Sr": 81, "B": 357}, "rms_displacement_along_one_axis_at_298_K_Å": {"Sr": 0.078, "B": 0.063}, "rms_displacement_along_one_axis_at_0_K_Å": {"Sr": 0.04, "B": 0.053}}, "measured": ["Measured: Debye temperature 889 K."], "structure": {"cell": {"a": 4.189}, "sites": [["Sr", "1a", 0, 0, 0], ["B", "6f", 0.2035, 0.5, 0.5]], "relaxed_in": "r²SCAN", "starting_structure": "a measured one from the Crystallography Open Database"}, "ground_state": {"method": "r²SCAN", "program": "dft", "energy_above_hull_meV_per_atom": 0, "magnetic_order": "none"}, "notes_on_the_results": {"notes": ["The zone's boundary is listed only where a wave doubles the cell. The softest mode there has 100% of its kinetic energy on Sr, and moves the atoms mostly across the wavevector. Sr moves furthest.", "It's calculated as a metal, without LO–TO splitting, so if the real crystal has a gap, the top of each band of modes may be too low.", "The remaining notes are on the crystal's structure and ground state.", "The ground state's bands, in r²SCAN, touch or overlap only slightly, and that functional can close a real gap."]}, "run_times": {"this_property": ["r²SCAN single point (7 atoms, 12×12×12 k-mesh): 10 s on 4 vCPUs (AMD EPYC).", "r²SCAN single point, 16 runs: from 12 s (7 atoms, 12×12×12 k-mesh) to 42 s (28 atoms, 432 k-points) on 16 vCPUs (AMD EPYC), summing to 7.7 min.", "phonopy, phonon spectrum and thermal properties from given force constants (7 atoms): 1 s on 4 vCPUs (Intel Xeon).", "phonopy, phonon density of states from given force constants (7 atoms): 2 s on 4 vCPUs (Intel Xeon).", "phonopy, phonon dispersion from given force constants (7 atoms): 1 s on 4 vCPUs (Intel Xeon).", "Together these used 2.1 vCPU-hours."]}}